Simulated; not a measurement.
{"formula": "YSeF", "space_group": "P2_1/m", "property": "point defect", "of": {"defect": "Se on F's site", "site": ["F", "2e", 0.5503, 0.25, 0.0444]}, "method": {"name": "HSE06 supercell at one k-point, with the atoms held where r²SCAN left them after a search in PBEsol, and corrected for its size", "program": "VASP 6.6.1, with our DFT code for the band gap and the permittivities, and pydefect 0.10.1 for the correction"}, "notes": ["The remaining notes are on the crystal's structure and ground state.", "The gap in r²SCAN is typically 20 to 30% too narrow, by our tests."], "caution": "Some of these results are doubtful; see the notes after them.", "values": {"host_band_gap_eV": 3.05, "stable_charges": [1, -1], "transition_levels": [{"charges": "+1/-1", "above_valence_band_eV": 1.39, "below_conduction_band_eV": 1.66}]}, "structure": {"cell": {"a": 9.982, "b": 4.086, "c": 13.033, "beta": 104.73}, "sites": [["Y", "2e", 0.0389, 0.25, 0.3799], ["Y", "2e", 0.377, 0.25, 0.8864], ["Y", "2e", 0.5443, 0.25, 0.3726], ["Y", "2e", 0.8831, 0.25, 0.8609], ["Se", "2e", 0.1602, 0.25, 0.9885], ["Se", "2e", 0.3289, 0.25, 0.4819], ["Se", "2e", 0.5868, 0.25, 0.7708], ["Se", "2e", 0.7579, 0.25, 0.2642], ["F", "2e", 0.0859, 0.25, 0.2062], ["F", "2e", 0.5503, 0.25, 0.0444], ["F", "2e", 0.9128, 0.25, 0.6935], ["F", "2e", 1.0189, 0.25, 0.5501]], "relaxed_in": "r²SCAN", "starting_structure": "a calculated one from the Materials Project"}, "ground_state": {"method": "r²SCAN", "program": "our DFT code", "energy_above_hull_meV_per_atom": 12, "magnetic_order": "none"}, "notes_on_the_results": {"notes": ["Charges from +3 to −1 were calculated, in a supercell of 72 atoms whose images lie 10.0 Å apart. There, at one mean-value k-point, away from Γ, VASP relaxed 22 defect structures with PBEsol, and then, with r²SCAN, the best at each charge that the defect held. A relaxation stops, often at its first step in the second functional, once it is predicted to gain under 4 meV more in the first or 8 meV in the second, and that gain is counted. One that runs out of steps may have up to 50 meV left. The size correction (after Kumagai and Oba) uses a static permittivity of 12.8 to 13.7 by axis. Of three sites it is on the one that is lowest at a charge of −1, by 0.11 and 0.13 eV in PBEsol. Its other charges were started only there, and on another site its levels may differ. Of the four sites that F has, only three were calculated.", "VASP then ran HSE06 on four of the defect's structures and on the perfect cell, with the atoms held. Those are the states that were stable in r²SCAN or might become so, and the hybrid hasn't tested any other charge. The valence-band top is the perfect cell's highest level, moved by r²SCAN's step from its k-point to the true top, and the gap of 3.1 eV is HSE06's by our DFT code.", "As the Fermi level rises through the gap, the defect's charge goes from +1 to −1. (+1/−1) lies 1.39 eV above the valence-band top and 1.66 eV below the conduction-band bottom. It takes more than one electron at once (negative U), and there the charge 0 lies 0.56 eV higher.", "Counting from the valence-band top, the study from r²SCAN's energies, in the same gap, has (+1/−1) at 1.26 eV.", "At a charge of −1, it has 4 Y at 2.69 to 3.03 Å, 2 F at 2.91 Å and 3 Se at 3.15 to 3.21 Å, where F had 3 Y at 2.28 to 2.33 Å and 2 F at 2.43 Å, and lies 1.2 Å off the site. At a charge of +1, it has 1 Se at 2.40 Å and 2 Y at 2.80 to 2.88 Å, where F had 3 Y at 2.28 to 2.33 Å and 2 F at 2.43 Å (of which 2 Y are now 3.83 to 4.64 Å away and 2 F are now 3.58 to 4.02 Å away), and lies 2.9 Å off the site, and one Se atom has moved 1.3 Å off its site.", "At a charge of +1 it has moved so far that it is really an interstitial beside a vacancy. Only the nearest neighbours are listed, so longer bonds may be left out.", "HSE06 often makes so wide a gap too narrow, by a few tenths of an eV or, in the widest, by over 2 eV, so levels may lie further from one edge or both than is given, and one just inside the true gap may be missed."], "on_the_method": {"known_error": "This sort of defect wasn't checked systematically, but donors' levels deeper than 0.1 eV were 0.3 eV from measured ones on average, and anion vacancies' 0.5 eV."}}, "run_times": {"this_property": ["Our DFT code, r²SCAN single point (24 atoms, 18 k-points): 19 s on 4 vCPUs (AMD EPYC).", "Our DFT code, HSE06 single point with band energies (24 atoms, 18 k-points, bands at 2 k-points): 4.5 min on 16 vCPUs (AMD EPYC).", "Our DFT code, r²SCAN single point with band energies (24 atoms, 36 k-points, bands at 4 k-points): 11 s on 16 vCPUs (AMD EPYC).", "Our DFT code, r²SCAN DFPT Γ-point phonons, permittivity and Born charges with their ground state (24 atoms, 36 k-points, further k-points of its own for the field's response): 3.0 min on 16 vCPUs (AMD EPYC).", "pydefect, finite-size charge corrections, 29 runs: 2 to 4 s each on 4 vCPUs, summing to 65 s.", "Its runs, timed or not, include those on the perfect crystal, and the semilocal search for the defect's structures."]}}